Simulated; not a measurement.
{"formula": "Ag2GeSeS2", "space_group": "Cmc2_1", "property": "Pockels effect", "method": {"name": "r²SCAN perturbation theory for χ⁽²⁾, the Raman tensors, the Born charges and the vibrations at Γ, in a clamped cell at 0 K and at low optical frequency", "program": "The DFT code, with our own scripts for combining those by Veithen, Gonze and Ghosez's formula", "known_error": "In our tests on three crystals whose gaps in r²SCAN are under 1.5 eV, CdSe's r was 0.9 times the measured one, GaAs's 1.4 times, and CuCl's had the wrong sign."}, "notes": ["r is in Voigt's notation, with x, y and z along a, b and c. Symmetry gives the entries that aren't listed, and all change sign in the inverted crystal.", "Each largest value is over all polarisations of the light and directions of the field. The field's sense, which isn't given, is the one that makes r positive, and its parts' signs follow that.", "A field E changes the refractive index n by −n³rE/2.", "The remaining notes are on the crystal's structure and ground state.", "r²SCAN puts Cu's and Ag's filled d levels too high, so such a compound's gap is typically 0.6 to 1.1 eV too narrow, and can close."], "structure": {"cell": {"a": 11.938, "b": 7.113, "c": 6.653}, "sites": [["Ag", "8b", 0.1678, 0.1428, 0], ["Ge", "4a", 0, 0.3344, 0.4588], ["Se", "4a", 0, 0.347, 0.8302], ["S", "8b", 0.1554, 0.1912, 0.3758]], "relaxed_in": "r²SCAN", "starting_structure": "a calculated one, made by putting other elements into a structure from the Materials Project or the Crystallography Open Database and relaxing it with the learned potential PET-OMat"}, "values": {"largest_r_pm_per_V": 5.51, "largest_n3r_pm_per_V": 141, "largest_n3r_over_the_permittivity_along_the_field_pm_per_V": 12.2, "of_the_largest_r": {"light_polarised": "along c", "field": "along c", "electrons_part_pm_per_V": 3.33, "ions_part_pm_per_V": 2.18, "clamped_permittivity_along_the_field": 12.4, "vibrations_that_give_most": [{"frequency_cm-1": 207, "part_pm_per_V": 1.73, "kinetic_energy": "40% on Ge, 34% on S and 20% on Se"}, {"frequency_cm-1": 388, "part_pm_per_V": 0.56, "kinetic_energy": "82% on S and 17% on Ge"}, {"frequency_cm-1": 197, "part_pm_per_V": 0.4, "kinetic_energy": "44% on Se, 33% on Ge and 20% on S"}]}, "of_the_largest_n3r_over_the_permittivity": {"light_polarised": "at θ = 28° from z and φ = 0° from x", "field": "at θ = 63° from z and φ = 180° from x", "refractive_index": 2.882, "r_pm_per_V": 5.39, "electrons_part_pm_per_V": 2.69, "ions_part_pm_per_V": 2.7, "clamped_permittivity_along_the_field": 10.6, "vibrations_that_give_most": [{"frequency_cm-1": 100, "part_pm_per_V": 0.87, "kinetic_energy": "51% on Ag and 34% on Se"}, {"frequency_cm-1": 207, "part_pm_per_V": 0.51, "kinetic_energy": "40% on Ge, 34% on S and 20% on Se"}]}, "r_pm_per_V": {"r33": -5.51, "r51": 5.24, "r13": 4.39, "r23": 3.4, "r42": 2.99}, "electrons_parts_pm_per_V": {"r33": -3.33, "r51": 2.45, "r13": 2.96, "r23": 2.25, "r42": 2.01}, "ions_parts_pm_per_V": {"r33": -2.18, "r51": 2.79, "r13": 1.43, "r23": 1.15, "r42": 0.98}, "refractive_indices_for_light_polarised": {"along a": 2.681, "along b": 2.788, "along c": 2.949}}, "ground_state": {"method": "r²SCAN", "program": "dft", "energy_above_hull_meV_per_atom": 9, "magnetic_order": "none"}, "notes_on_the_results": {"notes": ["The electrons' response keeps r²SCAN's own gap, which is about 0.8 eV on its k-mesh, though a mesh can miss the band edges. The cell is clamped, as above its acoustic resonances, so the part that a piezoelectric strain adds is left out.", "The product n³r is largest for about the same light and field as r."]}, "run_times": {"this_property": ["r²SCAN DFPT Raman tensors and χ⁽²⁾ with their ground state (12 atoms, 4×4×4 k-mesh, 288-point k-mesh for the density and further k-points of its own for the field's response): 12 min on 16 vCPUs (AMD EPYC).", "r²SCAN DFPT Γ-point phonons, permittivity and Born charges with their ground state (12 atoms, 96 k-points, further k-points of its own for the field's response): 8 s on one H100 GPU.", "Together these used 3.1 vCPU-hours and 8 s of an H100."]}}